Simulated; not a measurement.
{"formula": "MgZnTe2", "space_group": "P-4m2", "property": "point defect", "of": {"defect": "N on Te's site"}, "method": {"name": "r²SCAN+rVV10 supercell at one k-point, searched from several starting structures in PBEsol, corrected for its size, and set against HSE06's band edges", "program": "VASP 6.6.1, with our DFT code for the band edges and the permittivity, and pydefect 0.10.1 for the correction", "known_error": "Twenty-four acceptors' levels were 0.26 eV from measured ones on average, and mostly too deep, and localised holes were up to 0.8 eV too deep; formation energies were 0.5 eV off for Schottky and Frenkel pairs, nearly all in halides, and a like calculation of neutral oxygen vacancies was 0.8 eV off."}, "notes": ["Charges from +1 to −1 were calculated, in a supercell of 48 atoms whose images lie 11.7 Å apart. There, at one mean-value k-point, away from Γ, VASP relaxed ten defect structures with PBEsol, and then, with r²SCAN+rVV10, the best at each charge that the defect held. A relaxation stops, often at its first step in the second functional, once it is predicted to gain under 4 meV more in the first or 8 meV in the second, and that gain is counted. One that runs out of steps may have up to 50 meV left. The size correction (after Kumagai and Oba) uses a static permittivity of 8.6 to 8.8 by axis.", "N₂ is taken as no richer than at 1000 K and 1 bar, and all else is at 0 K.", "The remaining notes are on the crystal's structure and ground state.", "The gap in r²SCAN+rVV10 is typically 20 to 30% too narrow, by our tests.", "With spin–orbit coupling a gap in r²SCAN+rVV10 is usually too narrow, so it needn't be nearer the real one than the gap without."], "caution": "Some of these results are doubtful; see the notes after them.", "values": {"host_band_gap_eV": 2.54, "stable_charges": [0, -1], "further_charges_may_be_stable": true, "transition_levels": [{"charges": "0/-1", "above_valence_band_eV": 0.25, "below_conduction_band_eV": 2.3}], "formation_energy_with_fermi_level_at_valence_band_top_eV": {"0": 2.6, "-1": 2.84}, "formation_energy_with_fermi_level_in_mid_gap_eV": 1.57, "growth_for_these_energies": {"favours_the_defect": "most", "chemical_potentials_from_elements_at_0_K_eV": {"N": -1.03, "Te": -1.07}, "in_equilibrium_with": ["the phases into which the crystal would decompose, in its place", "N₂ gas at 1000 K and 1 bar", "elemental Zn", "solid ZnTe from the Materials Project"]}, "unpaired_electrons": {"0": 1, "-1": 0}}, "structure": {"cell": {"a": 4.409, "c": 6.319}, "sites": [["Mg", "1a", 0, 0, 0], ["Zn", "1c", 0.5, 0.5, 0.5], ["Te", "2g", 0, 0.5, 0.2651]], "relaxed_in": "r²SCAN+rVV10", "starting_structure": "a calculated one, made by putting other elements into a structure from the Materials Project or the Crystallography Open Database and relaxing it with the learned potential PET-OMat"}, "ground_state": {"method": "r²SCAN+rVV10", "program": "our DFT code", "energy_above_hull_meV_per_atom": 21, "magnetic_order": "none"}, "notes_on_the_results": {"notes": ["Aligned by the mean electrostatic potential, HSE06's valence-band top lies 0.27 eV below r²SCAN+rVV10's, and its conduction-band bottom 0.17 eV above r²SCAN+rVV10's, whose gap is 2.11 eV with the supercell's settings. These values leave out spin–orbit coupling, which narrows the ground state's gap by 0.26 eV. Unless it is said below, a deep level stays put while those edges move, so its depth changes by that edge's shift.", "At the level (0/−1) the hole is localised on a pair of Te that were 4.07 Å apart. Its energy is taken from the orbital that it empties, in the distorted cell with that orbital filled, since r²SCAN would spread it out, and moves with the valence-band top from r²SCAN to HSE06. In our tests holes that spread this far over their neighbours came out 0.2 to 0.3 eV too deep in a cell of the usual size. So this acceptor may really be shallow. It isn't known whether the defect can turn positive, since no starting structure put a second hole into the first one's distortion.", "At a charge of −1, it has 2 Zn at 1.98 Å and 2 Mg at 2.05 Å, where Te had 2 Zn at 2.66 Å and 2 Mg at 2.77 Å, and 2 Zn atoms have moved 0.7 Å towards the defect's site. At a charge of 0 the defect has the localised hole. It is shared by two Te, which close from 4.07 to 3.91 Å and hold 28% and 22% of its orbital.", "These energies put the crystal 21 meV per atom above its competing phases of other formulas, which is within the functional's error, so it is taken as level with them, which narrows the chemical potentials' range or fixes them.", "The following capture's numbers are only for information, and aren't settled, since the carrier is loosely trapped, and in GaN such a one's emission came out 0.8 eV too low. At a charge of 0 the defect can capture an electron from the conduction-band bottom, which frees 2.30 eV. The atoms then move, by 4.3 amu^½ Å in mass-weighted distance, and give 0.27 eV to phonons, so the emission peaks at 2.03 eV. Of that relaxation, 0.08 eV is the correction for the cell's size, mostly for the ions' polarisation beyond it. The motion and its forces are only those within the cell. By the forces that set off that motion, the phonons' mean energy is 21 meV, and so the Huang–Rhys factor is 13. That makes the band 0.18 eV wide at half its height in the cold, and 0.29 eV at 300 K. The two states' parabolas cross 3.7 eV up, which is the classical barrier to capture without light. Any error in HSE06's gap passes into these energies.", "With the Fermi level at the valence-band top, the formation energy is 3.70 eV at a charge of +1. By these runs that charge is never stable, and in a larger cell the defect may not keep it.", "Only the nearest neighbours are listed, so longer bonds may be left out. HSE06 often makes so wide a gap too narrow, by a few tenths of an eV or, in the widest, by over 2 eV, so levels may lie further from one edge or both than is given, and one just inside the true gap may be missed. The edges' error also passes into the formation energies of charged states, and of those with a shallow or localised carrier.", "The remaining notes are on the crystal's structure and ground state.", "Another structure of this formula, one from Alexandria in space group I-42d, lies 6 meV per atom below the crystal."]}, "run_times": {"this_property": ["Our DFT code, r²SCAN single point, 2 runs (4 atoms): 5 s (72 k-points) and 7 s (294 k-points) on 4 vCPUs (AMD EPYC).", "Our DFT code, r²SCAN single point with band energies, 2 runs (4 atoms, 72 k-points): 5 s (bands at 10 k-points) and 9 s (bands at 63 k-points) on 4 vCPUs (AMD EPYC).", "Our DFT code, HSE06 single point with band energies (4 atoms, 72 k-points, bands at 2 k-points): 29 s on 16 vCPUs (AMD EPYC).", "Our DFT code, r²SCAN single point with band energies (4 atoms, 245 k-points, bands at 4 k-points): 4 s on 4 vCPUs (Intel Xeon 6975P-C).", "Our DFT code, r²SCAN DFPT Γ-point phonons, permittivity and Born charges with their ground state (4 atoms, 108 k-points, 256-point k-mesh for the density and further k-points of its own for the field's response): 42 s on 4 vCPUs (Intel Xeon 6975P-C).", "pydefect, finite-size charge corrections, 16 runs: 2 to 3 s each on 4 vCPUs, summing to 37 s.", "Its runs, timed or not, include those on the perfect crystal, and any on an element, but not those behind its hull of competing phases."]}}